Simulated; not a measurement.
{"formula": "Ti2Co3Ni", "space_group": "R-3m", "property": "orbital make-up of the electronic states", "method": {"name": "r²SCAN, with Löwdin's projections of the states", "program": "our DFT code", "known_error": "In our tests on 61 crystals, our DFT code and VASP agreed within 0.05 eV on a centre and 1 point on a share nine times in ten, but another choice of orbitals often changes a share by 10 to 60% of itself, and typically moves a centre by 0.1 eV, or by 0.3 for an early metal's d and 0.7 for a metal's p."}, "notes": ["Our DFT code projects the states on free atoms' orbitals, made orthogonal by Löwdin's method, and our own script averages over energy, so counts and shares are approximate.", "A shell's centre is the mean energy of the middle 80% of its filled states, over all its element's atoms, and its marks are the means around their 10% and 90% points. Its count includes its share of the bonds, so a formally empty shell has one too.", "Energies are from the Fermi level, and states are counted down to −12 eV, or −17 for Ti 3d. A shell may have gaps between its marks, so its centre is a mean and needn't be a level. Weight in a distant band can pull a mark far out, and the centre too.", "Densities of states are of both spins, and are converged to about 5%, except beside narrow peaks and in dips. Those at the Fermi level are averaged over about 0.1 eV, so beside a steep edge they take in its tail.", "The rest of the states lies in shells that aren't named, such as most elements' outer s, or in no orbital, as between the atoms. Most metals' empty p shells aren't projected on, so their neighbours' counts and shares take in part of that weight.", "The remaining notes are on the crystal's structure and ground state.", "r²SCAN puts the magnetic metals Cr, Fe and Co too low in energy beside many of their compounds, so one that has been made can seem unstable, most of all where that element is among its competing phases.", "r²SCAN can give a metal moments that are too large, or that the real one lacks, and can choose the wrong order."], "values": {"filled_shells": {"Ti 3d": {"electrons_per_atom": 2.9, "centre_eV": -2.18, "lower_mark_eV": -4.5, "upper_mark_eV": -0.3}, "Co 3d": {"electrons_per_atom": 7.8, "centre_eV": -2.9, "lower_mark_eV": -4.7, "upper_mark_eV": -1.0}, "Ni 3d": {"electrons_per_atom": 8.8, "centre_eV": -2.41, "lower_mark_eV": -4.0, "upper_mark_eV": -0.9}}, "states_at_the_fermi_level_per_eV_per_atom": 0.85, "mean_states_per_eV_per_atom_in_ranges_from_the_fermi_level": {"−1.5 to 0 eV": 0.93, "−0.3 to 0 eV": 0.83, "0 to 0.3 eV": 1.03, "0 to 1.5 eV": 1.37}, "shares_at_the_fermi_level_percent": {"Co 3d": 39, "Ti 3d": 39, "Ni 3d": 8, "the rest": 13}, "states_at_the_fermi_level_per_eV_per_atom_of_its_element": {"Ti 3d": 1.0, "Co 3d": 0.67, "Ni 3d": 0.41}}, "structure": {"cell": {"a": 4.66, "c": 11.93}, "sites": [["Ti", "6c", 0, 0, 0.3791], ["Co", "9d", 0.5, 0, 0.5], ["Ni", "3a", 0, 0, 0]], "relaxed_in": "r²SCAN", "starting_structure": "a calculated one from the Alexandria database"}, "ground_state": {"method": "r²SCAN", "program": "our DFT code", "energy_above_hull_meV_per_atom": 72, "magnetic_order": "ferrimagnetic"}, "notes_on_the_results": {"notes": ["Within 1.5 eV of the Fermi level the density of states, per eV and atom and averaged over about 0.1 eV, is highest (2.17) at +0.80 eV. It stays above half of that from +0.18 to +1.23 eV. Within 1.5 eV of the Fermi level it is lowest (0.60) at −0.45 eV."]}, "run_times": {"this_property": ["Our DFT code, r²SCAN single point with density of states (6 atoms, 9×9×9 k-mesh, 17×17×17 k-mesh for the density of states, spin-polarised): 26 s on 16 vCPUs (AMD EPYC)."]}}